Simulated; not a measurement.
{"formula": "Ti2InC", "space_group": "P6_3/mmc", "property": "relaxed structure and ground state", "method": {"name": "r²SCAN", "program": "dft", "in_general": "The crystal is relaxed with density functional theory in a plane-wave PAW code, using r²SCAN, a meta-GGA functional, with spin. DFT starts from a learned potential's guess (PET-MAD or PET-OMat) where that lies near the starting structure, and from the starting structure too where the guess goes far. A few collinear magnetic orders are tried wherever a moment survives, and the relaxation keeps the starting symmetry unless such an order lowers it. All this is at 0 K, for perfectly ordered crystals, without zero-point energy, spin–orbit coupling, a Hubbard U or long-range dispersion forces."}, "values": {"volume_Å3_per_atom": 15.01, "density_g_per_cm3": 6.16, "formation_energy_eV_per_atom": -0.794, "cohesive_energy_eV_per_atom": 5.64, "band_gap_eV": 0.0, "magnetic_order": "none"}, "structure": {"cell": {"a": 3.132, "c": 14.138}, "sites": [["Ti", "4f", "1/3", "2/3", 0.5785], ["In", "2c", "1/3", "2/3", 0.25], ["C", "2a", 0, 0, 0]], "relaxed_in": "r²SCAN", "starting_structure": "a calculated one from the Materials Project", "before_relaxation": {"space_group": "P6_3/mmc", "cell": {"a": 3.136, "c": 14.131}, "sites": [["Ti", "4f", "1/3", "2/3", 0.5788], ["In", "2c", "1/3", "2/3", 0.25], ["C", "2a", 0, 0, 0]]}}, "notes_on_the_results": {"notes": ["Relaxed Ti₂InC: space group P6_3/mmc, 8 atoms in the primitive cell, 15.01 Å³ per atom, 6.16 g/cm³", "Neighbours: Ti has 3 C at 2.12 Å, 9 Ti (3 at 2.86 and 6 at 3.13 Å) and 3 In at 3.02 Å. In has 6 Ti at 3.02 Å and 6 In at 3.13 Å [anticuboctahedron]. C has 6 Ti at 2.12 Å [CTi₆ octahedron, angles 85 to 95°].", "Formation energy: −0.794 eV per atom, from ω-Ti (space group P6/mmm, lower in r²SCAN than its usual form), tetragonal In (space group I4/mmm) and graphite (space group P6_3/mmc).", "Magnetism: no moments. No lower state came from starting with parallel spins.", "Band gap (r²SCAN): none, so it is a metal. Its electrons could fill whole bands, but these overlap the next by at least 1.84 eV. The density of states at the Fermi level, averaged over about 0.1 eV, is 0.28 per eV per atom."]}, "run_times": {"this_calculation": ["r²SCAN single point, 5 runs (8 atoms): from 6 s (128 k-points, spin-polarised) to 12 s (1,024 k-points) on 4 vCPUs, summing to 40 s.", "r²SCAN relaxation (8 atoms, 432 k-points, 5 steps): 9 s on 4 vCPUs (AMD EPYC).", "r²SCAN single point with band energies (8 atoms, 507 k-points, bands at 164 k-points): 11 s on 4 vCPUs (AMD EPYC).", "Together these used 4.0 vCPU-minutes."]}}